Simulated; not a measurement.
{"material": "amorphous SiO₂/largely crystalline HfO₂ with an oxide layer of 50% B and 50% Lu", "family": "dipole layers between amorphous silica and largely crystalline hafnia", "design": {"dopant": "B", "codopant": "Lu", "share": 50}, "added_cations_1e14_per_cm2": {"B": 3.63, "Lu": 3.63}, "method": "Learned potentials made this structure. NEP89 quenched the two films, and PET-MAD relaxed them, and then, with every mass set to 25 u, melted the middle of the stack at 5000 K, held it at 3200 K for 4.5 ps, cooled it to 1400 K in 9 ps and then to 100 K, and relaxed it. r²SCAN at 500 eV (PAW, Γ point, dipole correction) then relaxed it for up to 12 steps, towards 0.12 eV/Å. Atoms tagged 0 stayed where the potentials put them, and those tagged 2 moved as one body. The undoped stacks' and crystalline oxides' values were calculated beforehand in the DFT code, with the same PAW files. A threshold shift is the vacuum step of a blank, which is the same stack with a layer of HfO₂, less this stack's.", "check_against_measurements": "This method missed its check: for six elements, differences between mean shifts were 0.32 V off, where 0.25 was allowed and predicting no change gives 0.44. That supports a large change's direction, and not its size. The other quantities are unchecked. No measured shift was compared for B. No measured shift was compared for Lu.", "limits": "There is no silicon channel, gate metal or fixed charge, and the layer was put at the interface by hand. The potentials have no explicit long-range electrostatics. PET-MAD's energies favour large dipoles more than r²SCAN's do, so it probably exaggerates differences between layers. The slab's free faces can set its gap. The melt's height is fixed by an assumed volume for each oxide, which the added thickness mostly repeats.", "note": "This is one small glass. Its step scatters from glass to glass by 0.6 to 1.2 V, depending on the layer, so only the mean of many is a prediction. A state's shares are as the DFT code divides it among the atoms, and another division would give other shares.", "zero_of_the_shifts": "The blank only adds HfO₂ to HfO₂, which should shift nothing, yet its vacuum step lies 0.26 ± 0.05 V from that of the stack with no layer, for an unknown cause. So the zero of these shifts is unsure by about that much, and those from the blank were mostly more negative than the measured ones. This layer's mean shift is negative from the blank and positive from the stack with no layer, so the calculation doesn't show which way it moves a threshold.", "threshold_shift_of_all_cells_V": {"mean": -0.141, "standard_error": 0.079, "cells": 125, "mean_from_the_stack_with_no_layer": 0.133}, "r2SCAN": {"vacuum_step_hafnia_less_silica_eV": -1.133, "slab_gap_eV": 3.379, "highest_filled_state_shares": {"Si": 0.0, "O": 0.94, "Hf": 0.05, "Lu": 0.0, "B": 0.0}, "lowest_empty_state_shares": {"Si": 0.0, "O": 0.45, "Hf": 0.55, "Lu": 0.0, "B": 0.0}, "threshold_shift_V": -0.395, "largest_force_left_eV_per_angstrom": 0.109, "dopants": {"B": {"effective_coordination_number": 2.97, "oxygen_bond_angstrom": 1.368, "share_of_its_oxygens_on_Si": 0.25, "share_of_its_oxygens_on_Hf": 0.67}, "Lu": {"effective_coordination_number": 5.08, "oxygen_bond_angstrom": 2.216, "share_of_its_oxygens_on_Si": 0.61, "share_of_its_oxygens_on_Hf": 0.44}}, "Si_O_Si_bridges": 42, "oxygens_on_one_Si": 12, "O_O_bonds": 0}, "structure_from_the_learned_potentials": {"cell_angstrom": [10.5, 10.5, 29.0], "elements": "Si O O O O O O O O O Si O Si O O Si Si Si O O O O Si O O O O O Si O O Si O O O Si Si O O O O O O O O Si O Si O O Si Si Si O Si Si Si Si O O Si O O Si O O O Si O O Si O O O Hf Hf Hf O O Hf Hf O O O O Hf O O O Hf O O Hf O O O Hf O O Hf Hf Hf O Hf O O O O Hf O Hf O O O Hf Hf O O O O Hf O Hf O Hf O O O O Hf O O O O O O O Hf O O O O Hf Hf Lu B B B O B O O O O Lu O O O O Lu O O O Lu", "tags": "10111111100010110000100100100100111111000100100010111111100011001100011121121111111122221112121212122121122122222111212221212212122211211121122211111111111111111111", "positions_angstrom": [[6.976, 4.411, 11.844], [1.604, 3.578, 8.706], [8.754, 1.471, 10.02], [2.895, 3.224, 10.894], [10.2, 6.084, 16.405], [8.168, 9.57, 9.751], [7.061, 0.319, 12.168], [6.133, 4.809, 10.443], [5.412, 9.32, 10.852], [5.848, 6.997, 9.069], [1.526, 3.075, 7.173], [8.261, 9.441, 5.442], [8.124, 1.431, 11.532], [1.726, 1.472, 7.108], [9.105, 8.277, 11.93], [0.986, 5.831, 15.449], [8.939, 3.014, 6.088], [4.393, 4.19, 7.115], [9.164, 0.213, 7.565], [5.529, 4.785, 6.057], [4.213, 1.063, 10.55], [5.599, 0.946, 6.27], [9.341, 0.075, 5.947], [4.07, 7.656, 14.883], [7.541, 5.536, 7.626], [2.897, 3.779, 6.509], [4.038, 4.215, 14.837], [0.413, 10.182, 5.685], [8.28, 0.438, 8.885], [1.846, 7.457, 11.899], [4.138, 5.215, 8.348], [7.196, 8.347, 6.074], [0.316, 2.899, 11.154], [6.489, 8.986, 13.699], [0.141, 8.835, 9.996], [0.467, 1.783, 12.349], [1.607, 8.739, 9.345], [5.862, 4.341, 13.021], [1.435, 9.415, 7.925], [3.192, 10.084, 6.037], [8.231, 4.339, 5.385], [9.498, 0.976, 12.382], [5.116, 2.912, 7.811], [6.744, 0.899, 8.6], [8.558, 7.001, 9.699], [7.1, 5.345, 6.067], [7.702, 2.66, 7.112], [7.386, 6.855, 8.57], [2.808, 9.464, 10.153], [7.171, 6.848, 5.386], [1.472, 3.704, 10.321], [5.005, 5.719, 9.675], [3.306, 1.843, 11.641], [7.488, 2.862, 11.727], [4.294, 10.072, 9.904], [9.122, 8.415, 10.317], [5.699, 9.766, 12.44], [1.708, 10.411, 6.669], [7.702, 8.119, 7.604], [9.097, 1.572, 5.296], [4.946, 3.317, 13.902], [2.912, 9.068, 19.184], [4.488, 10.1, 8.266], [6.295, 1.896, 7.409], [2.017, 7.182, 9.238], [1.89, 1.05, 11.994], [5.653, 8.899, 6.092], [4.717, 10.113, 6.657], [10.487, 3.394, 6.599], [1.252, 5.246, 10.787], [2.298, 6.512, 10.7], [3.874, 6.126, 10.76], [4.651, 5.986, 23.704], [10.216, 0.611, 17.993], [1.324, 9.639, 18.133], [6.09, 9.489, 22.177], [8.37, 10.403, 17.186], [5.703, 6.006, 19.992], [8.475, 9.411, 19.039], [0.949, 2.556, 18.136], [4.468, 7.738, 19.365], [5.912, 2.334, 14.772], [4.133, 2.349, 20.066], [8.794, 7.376, 14.386], [2.209, 5.988, 23.652], [0.839, 2.488, 22.172], [9.901, 9.488, 23.703], [4.975, 0.739, 21.886], [10.428, 4.205, 18.172], [5.443, 8.853, 15.642], [7.36, 8.736, 16.469], [10.224, 7.738, 21.889], [9.352, 0.654, 19.946], [4.976, 7.737, 21.89], [0.168, 2.171, 20.054], [10.225, 4.239, 21.888], [8.394, 6.957, 16.3], [2.209, 2.488, 23.645], [4.221, 9.896, 13.067], [8.755, 4.236, 23.28], [6.092, 2.488, 22.182], [6.85, 5.102, 18.364], [9.901, 5.987, 23.703], [9.537, 7.718, 19.695], [1.576, 9.513, 16.117], [4.975, 4.237, 21.889], [2.251, 0.736, 21.69], [4.12, 2.286, 12.94], [0.84, 5.989, 22.177], [2.209, 9.492, 23.65], [3.503, 4.235, 23.278], [7.46, 2.49, 23.659], [7.503, 4.233, 21.696], [7.77, 1.336, 18.728], [4.06, 4.331, 19.668], [1.182, 5.668, 18.407], [7.503, 0.743, 21.696], [6.772, 5.862, 16.398], [7.502, 7.738, 21.696], [4.65, 9.487, 23.701], [3.503, 0.736, 23.275], [3.086, 6.216, 19.375], [6.089, 5.986, 22.179], [8.294, 6.616, 18.498], [3.504, 7.736, 23.279], [7.46, 9.491, 23.65], [5.237, 9.578, 20.078], [2.253, 4.239, 21.691], [2.323, 0.928, 18.557], [8.754, 7.737, 23.279], [9.903, 2.486, 23.7], [10.224, 0.737, 21.885], [4.924, 7.821, 17.451], [9.691, 9.69, 15.785], [4.65, 2.485, 23.704], [6.529, 3.234, 19.622], [0.381, 7.813, 18.216], [3.667, 0.471, 20.006], [7.46, 5.989, 23.652], [7.706, 3.454, 17.646], [1.064, 2.544, 16.131], [2.252, 7.737, 21.695], [0.84, 9.488, 22.176], [8.755, 0.737, 23.28], [2.516, 8.55, 13.58], [0.498, 9.631, 15.287], [6.175, 1.208, 15.457], [7.313, 2.653, 18.666], [8.252, 5.308, 12.183], [0.811, 3.075, 14.934], [0.581, 9.591, 13.934], [0.269, 9.584, 20.12], [5.224, 0.295, 15.9], [1.096, 6.883, 14.259], [8.695, 9.46, 13.702], [7.501, 0.896, 15.696], [2.362, 3.892, 18.683], [0.284, 6.142, 20.146], [4.92, 4.655, 17.893], [4.353, 5.78, 16.115], [2.208, 5.85, 16.528], [0.727, 4.425, 14.645], [0.57, 2.261, 13.859], [9.891, 6.456, 12.801]]}, "structure_after_r2SCAN": {"cell_angstrom": [10.5, 10.5, 29.0], "elements": "Si O O O O O O O O O Si O Si O O Si Si Si O O O O Si O O O O O Si O O Si O O O Si Si O O O O O O O O Si O Si O O Si Si Si O Si Si Si Si O O Si O O Si O O O Si O O Si O O O Hf Hf Hf O O Hf Hf O O O O Hf O O O Hf O O Hf O O O Hf O O Hf Hf Hf O Hf O O O O Hf O Hf O O O Hf Hf O O O O Hf O Hf O Hf O O O O Hf O O O O O O O Hf O O O O Hf Hf Lu B B B O B O O O O Lu O O O O Lu O O O Lu", "tags": "10111111100010110000100100100100111111000100100010111111100011001100011121121111111122221112121212122121122122222111212221212212122211211121122211111111111111111111", "positions_angstrom": [[6.995, 4.476, 11.788], [1.604, 3.578, 8.706], [8.76, 1.51, 9.979], [2.899, 3.285, 10.887], [10.202, 6.333, 16.355], [8.185, 9.577, 9.748], [7.087, 0.394, 12.087], [6.17, 4.795, 10.37], [5.415, 9.364, 10.8], [5.848, 6.997, 9.069], [1.526, 3.075, 7.173], [8.261, 9.441, 5.442], [8.148, 1.514, 11.492], [1.726, 1.472, 7.108], [9.127, 8.308, 11.89], [0.945, 6.161, 15.327], [8.939, 3.014, 6.088], [4.393, 4.19, 7.115], [9.164, 0.213, 7.565], [5.529, 4.785, 6.057], [4.197, 1.122, 10.505], [5.599, 0.946, 6.27], [9.341, 0.075, 5.947], [4.021, 7.907, 14.75], [7.541, 5.536, 7.626], [2.897, 3.779, 6.509], [3.88, 4.51, 14.583], [0.413, 10.182, 5.685], [8.28, 0.438, 8.885], [1.912, 7.508, 11.849], [4.138, 5.215, 8.348], [7.196, 8.347, 6.074], [0.312, 2.908, 11.043], [6.484, 9.054, 13.586], [0.158, 8.788, 9.958], [0.476, 1.877, 12.304], [1.633, 8.739, 9.339], [5.876, 4.497, 12.951], [1.435, 9.415, 7.925], [3.192, 10.084, 6.037], [8.231, 4.339, 5.385], [9.511, 1.073, 12.352], [5.116, 2.912, 7.811], [6.744, 0.899, 8.6], [8.568, 6.997, 9.68], [7.1, 5.345, 6.067], [7.702, 2.66, 7.112], [7.386, 6.855, 8.57], [2.788, 9.524, 10.161], [7.171, 6.848, 5.386], [1.483, 3.747, 10.299], [5.018, 5.71, 9.657], [3.338, 1.913, 11.632], [7.508, 2.93, 11.722], [4.278, 10.121, 9.888], [9.136, 8.409, 10.288], [5.727, 9.866, 12.355], [1.708, 10.411, 6.669], [7.702, 8.119, 7.604], [9.097, 1.572, 5.296], [4.885, 3.544, 13.823], [2.792, 9.459, 18.963], [4.488, 10.1, 8.266], [6.295, 1.896, 7.409], [2.105, 7.203, 9.217], [1.92, 1.146, 12.043], [5.653, 8.899, 6.092], [4.717, 10.113, 6.657], [10.487, 3.394, 6.599], [1.266, 5.289, 10.758], [2.348, 6.525, 10.685], [3.908, 6.096, 10.765], [4.471, 6.389, 23.502], [10.106, 0.992, 17.783], [1.206, 10.018, 17.937], [5.91, 9.892, 21.975], [8.318, 10.717, 16.958], [5.545, 6.377, 19.815], [8.349, 9.778, 18.824], [0.791, 2.941, 17.966], [4.324, 8.124, 19.199], [5.777, 2.682, 14.872], [4.011, 2.751, 19.876], [8.797, 7.475, 14.312], [2.029, 6.391, 23.451], [0.659, 2.891, 21.97], [9.721, 9.891, 23.502], [4.795, 1.142, 21.684], [10.233, 4.553, 18.137], [5.422, 9.085, 15.504], [7.374, 8.991, 16.26], [10.044, 8.141, 21.687], [9.204, 1.037, 19.739], [4.796, 8.14, 21.689], [0.012, 2.544, 19.867], [10.045, 4.642, 21.686], [8.342, 7.192, 16.215], [2.029, 2.892, 23.443], [4.27, 10.121, 12.983], [8.575, 4.64, 23.079], [5.912, 2.891, 21.98], [6.71, 5.414, 18.236], [9.721, 6.391, 23.502], [9.394, 8.113, 19.517], [1.571, 9.889, 15.947], [4.795, 4.64, 21.688], [2.071, 1.139, 21.488], [4.2, 2.404, 12.88], [0.66, 6.392, 21.976], [2.029, 9.895, 23.449], [3.323, 4.639, 23.076], [7.28, 2.894, 23.458], [7.323, 4.637, 21.495], [7.654, 1.667, 18.464], [3.864, 4.741, 19.5], [1.003, 6.021, 18.219], [7.323, 1.146, 21.495], [6.669, 6.182, 16.252], [7.322, 8.141, 21.494], [4.47, 9.89, 23.499], [3.323, 1.139, 23.074], [2.924, 6.618, 19.196], [5.909, 6.39, 21.978], [8.178, 6.918, 18.376], [3.324, 8.139, 23.077], [7.28, 9.894, 23.449], [5.094, 9.968, 19.899], [2.073, 4.643, 21.49], [2.165, 1.325, 18.389], [8.574, 8.14, 23.078], [9.723, 2.89, 23.499], [10.044, 1.14, 21.684], [4.873, 8.159, 17.314], [9.687, 9.986, 15.618], [4.47, 2.888, 23.502], [6.472, 3.552, 19.44], [0.194, 8.222, 17.998], [3.527, 0.884, 19.805], [7.28, 6.392, 23.451], [7.535, 3.795, 17.4], [0.902, 3.086, 15.966], [2.072, 8.141, 21.493], [0.66, 9.891, 21.974], [8.575, 1.14, 23.078], [2.495, 8.797, 13.437], [0.492, 9.947, 15.112], [6.104, 1.468, 15.343], [7.198, 2.982, 18.43], [8.271, 5.375, 12.101], [0.678, 3.496, 14.726], [0.571, 9.877, 13.764], [0.121, 9.979, 19.925], [5.188, 0.517, 15.773], [1.067, 7.285, 14.228], [8.685, 9.544, 13.606], [7.444, 1.129, 15.426], [2.197, 4.271, 18.507], [0.156, 6.562, 19.955], [4.786, 4.992, 17.749], [4.294, 6.031, 15.908], [2.172, 6.08, 16.372], [0.556, 4.851, 14.362], [0.526, 2.606, 13.71], [9.909, 6.476, 12.78]]}, "run_times": ["melt and quench of 2 cells with the learned potential PET-MAD, 64 runs (164 atoms): 3,859 to 5,714 s each on 4 vCPUs (AMD EPYC, Intel Xeon).", "r²SCAN relaxation, 127 runs (164 atoms): 118 to 786 s each on 16 vCPUs (AMD EPYC, Intel Xeon).", "HSE06 single point, 4 runs (164 atoms): 453 to 815 s each on 16 vCPUs (AMD EPYC, Intel Xeon)."]}